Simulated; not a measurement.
{"material": "amorphous C₉₀H₁₀ at 2.555 g/cm³", "family": "covalent amorphous films", "design": {"base": "C", "second": "H", "second_percent": 10, "third": null, "third_percent": 0, "fourth": null, "fourth_percent": 0, "packing": 78}, "nominal_atomic_percent": {"C": 90.0, "H": 10.0}, "method": "Learned potentials (NEPs) cooled 6 melts of about 107 atoms (starting temperature 4000 K) at 140 to 560 K/ps, at the design's density. Of several coolings of each, the amorphous one of lowest energy was annealed by the learned potential PET-MAD. The amorphous ones were 4 from NEP89. r²SCAN+rVV10 then relaxed each glass's atoms at 0 K. Springs hindered gas molecules from forming while it was hot, and where there is Si they also hinder any O from bonding to C or H. The density is an input. So fast a quench leaves far more dangling bonds than a real film has, and the composition may really crystallise or unmix. VASP then calculated the cells in r²SCAN+rVV10 at one k-point, without spin. A cell counts as relaxed if no force is over 0.15 eV/Å. A learned potential proposes how the ions follow a strain or a field, and directions in which it slides are pinned. That can leave one cell's modulus a fifth too high. The moduli are Voigt's averages, an upper bound. Neighbours are counted within 0.4 Å of the sum of their covalent radii but not across four-membered rings, and their means are over the atoms other than hydrogen. The mean bond length averages each kind of bond's median, and leaves out bonds to hydrogen. The formation energy is from the elements' crystals and molecules, whose runs had their own cutoff and k-meshes, with no correction. The electrons' responses are plain r²SCAN's. The spectrum is of independent electrons on a finer mesh, with the empty bands raised by HSE06's shift. The index is at 633 nm, from ε∞ in a finite field, with that spectrum's dispersion. A defect's absorption can pull a cell's index below √ε∞.", "check_against_measurements": {"summary": "Against measurements on deposited films, at their measured densities, this method's mean error, and its root-mean-square error in a change, were: Young's modulus 15% high and 31% (9 cases, and 4 with no value); index 31% high and 76% (10 cases, and 7 with no value); dielectric constant κ 4% low and 23% (13 cases, and 1 with no value). Over amorphous materials of all sorts, they were 1% high and 2% for 50 bond lengths, and 1% high and 13% for 53 coordination numbers. The index did no better than predicting no change. No formation energy or thermal conductivity was compared.", "properties": {"Young's modulus": {"bar": "missed, with an error in a change of 31%, against a bar of 22% and 143% for predicting no change", "least_change_taken_as_resolved": "37%"}, "dielectric constant κ": {"bar": "missed, with an error in a change of 23%, against a bar of 15% and 40% for predicting no change", "least_change_taken_as_resolved": "27%"}, "mean bond length": {"bar": "missed, with an error in a change of 2.7% among films, against a bar of 2% and 22% for predicting no change", "least_change_taken_as_resolved": "4%"}, "mean coordination number": {"bar": "missed, with an error in a change of 13% (15% among films), against a bar of 10% and 69% for predicting no change", "least_change_taken_as_resolved": "17%"}}, "failed": {"refractive index": "an error in a change of 76%, against a bar of 3.5% and 18% for predicting no change"}}, "density_g_per_cm3": {"mean": 2.555, "standard_error": 0.0, "cells": 4}, "youngs_modulus_gpa": {"mean": 406.4, "standard_error": 6.764, "cells": 4}, "mean_coordination": {"mean": 3.335, "standard_error": 0.034, "cells": 4}, "mean_bond_length_angstrom": {"mean": 1.484, "standard_error": 0.007, "cells": 4}, "formation_energy_ev_per_atom": {"mean": 0.532, "standard_error": 0.02, "cells": 4}, "pressure_gpa": {"mean": 4.888, "standard_error": 0.548, "cells": 4}, "reuss_lower_bound_on_youngs_modulus_gpa": 349.888, "neighbours": {"C": {"C": {"number": 3.226, "median_distance_angstrom": 1.484}, "H": {"number": 0.109, "median_distance_angstrom": 1.087}}, "H": {"C": {"number": 1.0, "median_distance_angstrom": 1.087}}}, "notes_on_the_results": {"remarks": ["2 of the 6 melts ended with crystallites or stacked layers, and are left out.", "Cell 3 gave no response to a field. Its gap in r²SCAN is under 0.25 eV, which is too narrow for a finite field.", "Cell 4 gave no response to a field. The electrons didn't reach self-consistency.", "HSE06's highest filled and lowest empty levels at Γ, which may be a defect's, lie 0.34, 0.44 eV apart in the cells. It puts the six levels on each side of the gap 0.52 eV further apart, on average, than r²SCAN does."]}, "run_times": ["melt and quenches on learned NEPs in LAMMPS, and an anneal on PET-MAD-S 1.6, 6 runs (105 to 111 atoms): 5,187 to 5,590 s each on 4 vCPUs (AMD EPYC).", "r²SCAN+rVV10 relaxation in VASP, 4 runs (105 to 111 atoms): 297 to 408 s each on 16 vCPUs (AMD EPYC, Intel Xeon).", "a step, with no result, 2 runs: 70 to 6,267 s each on 16 vCPUs (AMD EPYC).", "r²SCAN+rVV10 elastic constants in VASP, 4 runs (105 to 111 atoms): 412 to 1,049 s each on 16 vCPUs (AMD EPYC, Intel Xeon).", "HSE06 levels in VASP, 2 runs (105 to 106 atoms): 88 to 113 s each on 16 vCPUs (AMD EPYC).", "r²SCAN optical spectrum in VASP, 2 runs (105 to 106 atoms): 223 to 285 s each on 16 vCPUs (AMD EPYC, Intel Xeon)."]}